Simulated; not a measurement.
{"formula": "SnTe", "space_group": "Pnma", "property": "electric field gradients and quadrupole couplings", "method": {"name": "r²SCAN+rVV10", "program": "dft", "known_error": "In our tests on 74 crystals, 83 quadrupole couplings of various elements lay typically 10% from the measured ones, and within 25% four times in five, though small ones can be far off."}, "notes": ["The gradients are for atoms at rest. Vzz is the tensor's principal value of largest size.", "Spin–orbit coupling is left out, which can move the gradients at and beside Sn and Te. In our tests it moved some heavy elements' by next to nothing, and Bi's in Bi₂Se₃ by over half."], "caution": "The crystal's structure or ground state is in some doubt; see the notes after the results.", "structure": {"cell": {"a": 12.255, "b": 4.429, "c": 4.748}, "sites": [["Sn", "4c", 0.12, 0.25, 0.0922], ["Te", "4c", 0.358, 0.25, 0.0112]], "relaxed_in": "r²SCAN+rVV10", "starting_structure": "a calculated one from the Open Quantum Materials Database"}, "values": {"sites": {"Sn": {"Vzz_1e21_V_per_m2": -8.86, "asymmetry": 0.25, "Vzz_axis": "at 40° to its shortest bond (to Te)"}, "Te": {"Vzz_1e21_V_per_m2": -9.43, "asymmetry": 0.03}}}, "ground_state": {"method": "r²SCAN+rVV10", "program": "dft", "energy_above_hull_meV_per_atom": 13, "magnetic_order": "none"}, "notes_on_the_results": {"notes": ["By Löwdin's projections, Sn's p orbital along the axis of Vzz holds 0.75 electrons, and the two across it 0.63 each on average. These counts move charge from anions to cations, so they compare only between sites with like neighbours, and to about 0.03 electron. So small an imbalance says little about the gradient.", "The remaining notes are on the crystal's structure and ground state.", "The crystal lies 13 meV per atom above another structure of this formula, a measured one (COD 4031692) in space group Fm-3m.", "In r²SCAN+rVV10, a gap as narrow as this crystal's is often half the real one, or less."]}, "run_times": {"this_property": ["r²SCAN+rVV10 single point with electric field gradients (8 atoms, 168 k-points): 14 s on 4 vCPUs (AMD EPYC).", "r²SCAN+rVV10 single point (8 atoms, 168 k-points): 10 s on 4 vCPUs (AMD EPYC).", "Together these used 96 vCPU-seconds."]}}